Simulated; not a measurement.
{"formula": "Sr2AuN", "space_group": "Cmcm", "property": "dilute substitutional solute", "of": {"solute": "Mn"}, "method": {"name": "r²SCAN supercell, relaxed in a fixed cell and corrected for its strain", "program": "dft", "known_error": "In pure non-magnetic metals, plain r²SCAN missed 22 measured heats of solution by 0.13 eV on average and up to 0.5, 32 changes of volume by 0.6 Å³ and up to 3.8, with transition metals' the worst, and 18 bindings with a vacancy by 0.07 eV and up to 0.2, and all three heats at saturation were 0.3 to 0.7 eV too high; no compound was checked."}, "notes": ["One atom of Mn took the place of one of Sr or Au or N in a supercell of 72 atoms that repeats every 11.1 Å, and the atoms were relaxed in the fixed cell. Each of four unlike sites was calculated.", "An element's sites are numbered in the order in which the structure lists them.", "The values leave out spin–orbit coupling."], "caution": "Some of these results are doubtful; see the notes after them.", "values": {"heat_of_solution_from_its_element_eV": null, "heat_of_solution_at_saturation_eV": null, "change_of_volume_Å3_per_solute_atom": null}, "structure": {"cell": {"a": 3.751, "b": 19.083, "c": 5.252}, "sites": [["Sr", "4c", 0, 0.1003, 0.25], ["Sr", "4c", 0, 0.2854, 0.25], ["Au", "4c", 0, 0.4602, 0.25], ["N", "4c", 0, 0.6921, 0.25]], "relaxed_in": "r²SCAN", "starting_structure": "a measured one from the Crystallography Open Database"}, "ground_state": {"method": "r²SCAN", "program": "dft", "energy_above_hull_meV_per_atom": 3, "magnetic_order": "none"}, "notes_on_the_results": {"notes": ["With the Mn on Sr2, a check fails. It seems to shift the Fermi level of so small a supercell, which can make its energy far too high. So the numbers below are only as calculated, and none counts as a value.", "Its heat of solution on Sr2 is −1.48 eV, counted from antiferromagnetic δ-Mn (space group Im-3m, lower in r²SCAN than its usual form), so dissolving it gives off heat. By these energies the host can't form from its gas at 1000 K and 1 bar, so that is in the growth that needs the least of it, with a chemical potential, counted from the element at 0 K, of −0.72 eV for Sr, in equilibrium with solid SrAu from the Materials Project, solid SrN from the Materials Project and solid Sr₈AuN₄ from Alexandria. The heat would be 0.30 eV on Sr1, 0.94 eV on Au and 2.85 eV on N. At saturation the heat on Sr2 is 0.99 eV, with chemical potentials, counted from the elements at 0 K, of −2.47 eV for Mn and −0.72 eV for Sr, in equilibrium with solid SrAu from the Materials Project, solid SrN from the Materials Project, solid Sr₅MnN₅ (structure by analogy) and solid Sr₈AuN₄ from Alexandria. That heat depends on how stable solid Sr₅MnN₅ and solid Sr₈AuN₄ really are, for which only a predicted structure was used. The higher the heat at saturation, the less dissolves.", "With the Mn on Sr2, relaxing moves the nearest atoms: 4 N by 0.37 to 1.04 Å inwards. The Mn ends 0.58 Å off the site, and as nearest neighbours has 4 N at 1.82 Å. By the cell's stress and the host's bulk modulus, each atom of Mn would shrink the crystal by 20.8 Å³, or 88% of a mean atom's volume. For the fixed cell's strain, 0.03 eV has been taken off its energy there. For a large misfit, larger cells changed the heats by up to 0.2 eV in our three tests, and may change them by more. The Mn has a moment of 1.49 μB. A real solute's may fluctuate or be screened, which this calculation can't show, and its size and heat depend on it. The cell has a net moment of 2.11 μB, along the solute's.", "On Sr1 the Mn would change the volume by −8.3 Å³, ends 0.79 Å off the site, has a moment of 2.74 μB, and has 2 N at 1.81 Å. On Au it would change the volume by +7.7 Å³, has a moment of 4.46 μB, and has 3 Au at 2.72 to 2.81 Å and 7 Sr at 3.18 to 3.70 Å.", "With the Mn on N, a check fails. Of the 50 atoms over 5.3 Å away, it moves 2 by more than the 0.5 Å that is allowed. The largest such move is Au's 0.56 Å, so the supercell may be too small for it, or the crystal unstable. That bears only on a much dearer site's figure.", "No site between the atoms was calculated. Each cell was relaxed again after the Mn had been pushed 0.3 Å off its place, so that no symmetry could hold it. That lowered the cell's energy by 0.25 eV for the lone Mn on Sr1 and 0.02 eV for the lone Mn on Au, and the results above are for those forms. A lower form may still have been missed. Zero-point motion and the entropy of vibrations are left out.", "Only the neutral solute was calculated. The host's bands only touch or overlap slightly, so the real crystal may have a gap, and a charged solute may then cost less.", "The remaining notes are on the crystal's structure and ground state.", "The ground state's bands, in r²SCAN, touch or overlap only slightly, and that functional can close a real gap."]}, "run_times": {"this_property": ["Choice of a supercell: 3 s on 16 vCPUs (AMD EPYC).", "r²SCAN single point, 3 runs (8 atoms, 216 k-points): 33 to 46 s each on 4 vCPUs (AMD EPYC), summing to 2.0 min.", "r²SCAN single point, 12 runs (72 atoms, spin-polarised): from 54 s (8 k-points) to 4.7 min (24 k-points) on 16 vCPUs (AMD EPYC), summing to 26 min.", "r²SCAN relaxation in a fixed cell, 18 runs (72 atoms, 8 k-points): from 39 s (4 steps) to 3.7 min (spin-polarised, 6 steps) on 16 vCPUs (AMD EPYC), summing to 32 min.", "Together these used 16 vCPU-hours.", "Its runs, timed or not, include those on the perfect crystal, but not any shared ones behind its elements' energies and its competing phases."]}}